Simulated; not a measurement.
{"formula": "TlSr2PuBr8", "space_group": "P2/m", "property": "relaxed structure and formation energy", "method": {"name": "r²SCAN+U (U = 1 eV on Pu)", "program": "dft", "known_error": "On 18 oxides and halides of Np and Pu in our tests, each left out of the fit of its elements' energies, it missed measured formation enthalpies by 0.04 eV per atom on average, but, partly against estimated enthalpies, it put some halides 0.05 to 0.27 too low."}, "notes": ["A learned potential took the relaxation's first steps, and DFT finished it. No distortion of lower symmetry was looked for, except any that an order of spins or orbitals brings, so the crystal may be unstable against one.", "The values with spin–orbit coupling rest on a further run, with no atom moved and the spins started along c. All the others leave it out.", "The hull is built from a list of measured and predicted phases of these elements, in the same method. Most of those were relaxed by a learned potential and then loosely by DFT, which in a few left the potential's cell as it was.", "The energies of the metals with a U, and of O₂, F₂ and Cl₂, each have a shift that is fitted to measured formation enthalpies.", "The density takes Pu's mass number as 244.", "A label such as Br1 counts that element's sites, in the structure's order.", "Our list of phases has no other structure of this formula, so none was compared.", "The moments on plutonium are the spins alone, without the orbital moment, which opposes the spin and is usually as large or larger. The real moments on plutonium, and their order, may be quite different, or they may vanish. With five 5f electrons plutonium's real moment is about 1 μB at most, and with six it is zero, so a larger spin here doesn't mean a larger real moment.", "Plutonium has no stable isotope, so this crystal is radioactive.", "The formation energy isn't corrected for spin–orbit coupling.", "In our tests on NpO₂ and PuO₂, the gap in r²SCAN+U was 0.9 to 1.4 eV too narrow (against the measured gaps in McCleskey et al., J. Appl. Phys. 113, 013515, 2013).", "r²SCAN+U can choose the wrong magnetic order, or give one to a crystal that really has none."], "caution": "Some of these results are doubtful; see the notes after them.", "structure": {"cell": {"a": 6.909, "b": 9.377, "c": 7.164, "beta": 89.93}, "sites": [["Tl", "1a", 0, 0, 0], ["Sr", "2l", 0.5, 0.2475, 0.5], ["Pu", "1b", 0, 0.5, 0], ["Br", "2m", 0.2612, 0, 0.3685], ["Br", "2n", 0.2526, 0.5, 0.3349], ["Br", "4o", 0.2439, 0.2819, 0.8479]], "relaxed_in": "r²SCAN+U (U = 1 eV on Pu)", "before_relaxation": {"source": "a calculated one from the Alexandria database", "space_group": "P2/m", "cell": {"a": 7.014, "b": 9.434, "c": 7.2, "beta": 90.06}, "sites": [["Tl", "1a", 0, 0, 0], ["Sr", "2l", 0.5, 0.2478, 0.5], ["Pu", "1b", 0, 0.5, 0], ["Br", "2m", 0.2661, 0, 0.3664], ["Br", "2n", 0.2582, 0.5, 0.3262], ["Br", "4o", 0.2381, 0.2839, 0.8433]]}}, "values": {"formation_energy_eV_per_atom": -2.0, "energy_above_hull_meV_per_atom": 50, "band_gap_eV": 1.79, "gap_is_direct": true, "least_direct_gap_eV": 1.79, "density_g_per_cm3": 4.52, "volume_Å3_per_atom": 38.67, "magnetic_order": "ferromagnetic", "kind_of_order_is_decided_in_this_method": false, "net_moment_μB_per_formula_unit": 5.0, "band_gap_with_spin_orbit_eV": 1.79, "dimensions_of_bonding": 3, "is_polar": false, "nearest_neighbours_Å": {"Pu–Br": 2.86, "Sr–Br": 3.0, "Tl–Br": 3.2}, "neighbours": {"Tl": "6 Br (2 at 3.20 and 4 at 3.32 Å) [TlBr₆ octahedron, angles 74 to 106°]", "Sr": "6 Br (2 at 3.00, 2 at 3.07 and 2 at 3.15 Å) [SrBr₆ octahedron, angles 79 to 99°]", "Pu": "6 Br (4 at 2.86 and 2 at 2.97 Å) [PuBr₆ octahedron]", "Br1": "2 Sr at 3.00 Å and 1 Tl at 3.20 Å", "Br2": "1 Pu at 2.97 Å and 2 Sr at 3.15 Å", "Br3": "1 Pu at 2.86 Å, 1 Sr at 3.07 Å and 1 Tl at 3.32 Å"}, "lowest_mixture_of_other_formulas": [{"formula": "SrBr2", "space_group": "Pnma", "share_of_atoms": 0.5, "formation_energy_eV_per_atom": -2.42, "structure_is_from": "the Materials Project"}, {"formula": "Tl2PuBr5", "space_group": "Pnma", "share_of_atoms": 0.333, "formation_energy_eV_per_atom": -1.531, "structure_is_from": "Alexandria"}, {"formula": "PuBr3", "space_group": "C2/m", "share_of_atoms": 0.167, "formation_energy_eV_per_atom": -1.983, "structure_is_from": "the Materials Project"}], "energy_above_that_mixture_meV_per_atom": 50}, "notes_on_the_results": {"notes": ["The lowest orders that were compared lie within 1 meV per magnetic atom of each other, so in this method the crystal would order only below about 10 K, if at all, unless other pairs of spins couple more strongly.", "Through its 6 Br, Tl shares edges with 2 Pu, and corners with 8 Sr. Through its 6 Br, Sr shares edges with 2 Sr, and corners with 4 Tl and 4 Pu. Through its 6 Br, Pu shares edges with 2 Tl, and corners with 8 Sr.", "The formation energy is relative to hcp Tl, fcc Sr (ferromagnetic in r²SCAN, unlike the real metal; the moments lower that metal by about 8 meV per Sr atom), Pu's fitted energy and solid Br₂.", "The magnetic order is undecided, since the lowest states are too close to rank with confidence.", "The gap depends on the order: in r²SCAN+U and on the same k-points, another state, with opposed spins and no net moment, has a gap that is 0.08 eV wider.", "Occupations of the f shells' natural orbitals, out of 1 for each spin, with U = 1 eV on Pu: Pu, majority 1.00 × 2, 0.99 × 3, 0.08, 0.07 and minority 0.04 × 2, 0.03, 0.02, 0.01 × 2, 0.00. These 5f orbitals are found without spin–orbit coupling, which would mix them, so the real states are combinations of them.", "The electrons with a U may settle in several states, and this is the lowest that a search found in this cell.", "The band gap is direct, at the zone-boundary point k = (0.5, 0.5, 0). Both edges of the gap belong to the majority spin. The conduction bands are as low at the zone-boundary point k = (0.5, 0, 0), to within 0.01 eV. Here k is in the reciprocal axes of the conventional cell."]}, "run_times": {"relaxation_and_ground_state": ["The learned potential PET-OMat, first guess at the structure, which DFT may not use (12 atoms): 7 s on 4 vCPUs (AMD EPYC).", "r²SCAN+U single point, 13 runs (spin-polarised): from 24 s (12 atoms, 12 k-points, light settings) to 2.3 min (12 atoms, 24 k-points) on 4 vCPUs (Intel Xeon), summing to 11 min.", "r²SCAN+U search for the lowest filling of the orbitals, 2 runs (12 atoms, 8 k-points, spin-polarised, light settings): 38 to 59 s each on 4 vCPUs (Intel Xeon).", "r²SCAN+U relaxation, 4 runs (spin-polarised): from 2.4 min (12 atoms, 96 k-points, 2 steps) to 5.2 min (24 atoms, 48 k-points, 2 steps) on 16 vCPUs (Intel Xeon), summing to 14 min.", "r²SCAN+U single point with band energies, 3 runs (12 atoms, spin-polarised): from 35 s (16 k-points, bands at 17 k-points) to 73 s (96 k-points, bands at 65 k-points) on 16 vCPUs (Intel Xeon), summing to 2.6 min.", "r²SCAN+U+SOC single point with band energies (12 atoms, 16 k-points, bands at 17 k-points): 2.3 min on 16 vCPUs (Intel Xeon).", "Together these used 5.8 vCPU-hours."]}}